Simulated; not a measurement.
{"property": "how strain changes a hop's barrier", "host": "anatase TiO2", "formula": "TiO2", "defect": "an interstitial Na", "symbol": "Na_i", "method": "Plane-wave PAW DFT, in a supercell of 162 sites with one k-point away from Γ, Gaussian smearing of 0.01 eV and no symmetry, at 0 K and without vibrations, dispersion or spin–orbit coupling. The starts are the lowest form and the highest saddle of the lowest path for long-range travel that a search with elastic bands had found in r²SCAN, without strain and with an older build. r²SCAN relaxed the atoms to 0.005 eV/Å without strain, and to 0.01 at each strain of the series. The saddle, to twice those forces, came from a minimum-mode search that tested its curvature and order once but not its ends, and was mostly followed by relaxations across that mode and our own Newton steps along it. HSE06 and PBEsol each moved the atoms again, without strain. Each method has its own lattice and elastic constants, and its cutoff's middle is 570 eV in r²SCAN, 510 eV in HSE06 and 510 eV in PBEsol. Each relaxed cell was searched for lower electronic states. A strained one starts from the unstrained structure and magnetic order, so another form may come lower under strain. Dipoles come from the stress less the perfect supercell's, averaged over the defect's own symmetry. Charged formation energies have Kumagai and Oba's correction, with r²SCAN's static permittivity and its slope in the strain. Their dipoles take the band edge's own slope, in place of the program's estimated offset. A barrier is a plain difference of energies.", "known_error": "This kind missed its check against measurements. The main methods missed five measured migration volumes, all small, by 93% of their mean size on average. Only one was in a host with a gap, germanium, where r²SCAN has the right sign but over twice the size. No saddle's anisotropy was checked. A migration volume can depend on the supercell's size, mostly in oxides and Ge. In r²SCAN a larger supercell changed 13 of 77 migration volumes by over 10% and 0.5 Å³, with a median of 19% among those. Ten of them were among the 32 in oxides, and two among the five in Ge.", "definitions": "Strain and stress are positive in tension. The conventional cell's a lies along x and its b in the plane of x and y, and tensors are listed as xx, yy, zz, yz, xz and xy. The elastic dipole is minus the formation energy's slope in the strain, with the atoms' chemical potentials fixed. The relaxation volume is that energy's slope in the pressure, where 1 Å³ is 6.24 meV/GPa. It's the crystal's change of volume at a fixed number of sites. An atom's listed neighbours are only its nearest, and may leave out bonds that are over about a tenth longer. A charged defect's values depend on where its electrons go, and have the Fermi level tied to the valence band's top unless they name the conduction band. Where a strain splits either edge, dipoles and slopes take its mean. The barrier is the saddle's energy over the lowest form's, which needn't lie beside it, and leaves out the defect's formation. The migration dipole is the saddle's less the mean over the lowest form's orientations, and a positive migration volume means that pressure raises the barrier. Under biaxial strain the crystal is a film on the named plane with a free face, and under uniaxial stress a bar along the named direction with free sides, both by linear elasticity. Slopes are for the printed orientation under each equivalent plane or direction. The series takes at each sign the one that lowers the energy most, as if the defect could turn, and does so for the form and the saddle separately, so it gives the easiest copy of this hop, which needn't be enough for long-range travel. The barrier's slopes hold only while a strain splits the lowest form's orientations by less than kT.", "notes": ["This host's static permittivity grows quickly under tension, and its inverse is extrapolated linearly, so charged states' values there are less sure.", "This charge needn't be the stable one at a given Fermi level."], "host_crystal": {"space_group": "I4_1/amd", "a_b_c_Å": {"r²SCAN": [3.777, 3.777, 9.581], "HSE06": [3.759, 3.759, 9.586], "PBEsol": [3.77, 3.77, 9.553]}, "volume_per_atom_Å3": {"r²SCAN": 11.39, "HSE06": 11.29, "PBEsol": 11.31}, "bulk_modulus_GPa": {"r²SCAN": 189, "HSE06": 201, "PBEsol": 181}, "elastic_constants_in_r²SCAN_GPa": {"C11": 363, "C12": 159, "C13": 152, "C33": 209, "C44": 51, "C66": 65}, "band_gap_eV": {"r²SCAN": 2.52, "HSE06": 3.71, "PBEsol": 2.1}, "gap_under_pressure_meV_per_GPa": {"r²SCAN": -3.4, "HSE06": -1.3, "PBEsol": -7.5}}, "lowest_form": {"charge": 1, "net_spin_μB": 0, "structure_in_r²SCAN": {"point_group_within_0.1_Å": "mm2", "in_words": "One Na lies between the sites, with 5 O at 2.08 to 2.21 Å and 6 Ti at 2.75 to 2.85 Å.", "nearest_atoms_Å": ["Na 0.00 0.00 0.00", "O -2.07 0.00 -0.19", "O 2.07 0.00 -0.19", "O 0.00 -1.88 -0.99", "O 0.00 1.88 -0.99", "O 0.00 0.01 2.21", "Ti -2.02 0.00 1.86", "Ti 2.02 0.00 1.87", "Ti -2.00 -1.93 -0.62", "Ti 1.99 1.94 -0.60", "Ti -1.99 1.94 -0.61", "Ti 2.00 -1.93 -0.61"]}, "Bader_charges_and_volumes_in_r²SCAN": "Na +0.84 e and 6.4 Å³; the perfect host's O -1.19 e and 13.6 Å³; the perfect host's Ti +2.37 e and 6.9 Å³", "elastic_dipole_eV": {"r²SCAN": [17.4, 5.5, 7.1, 0.0, 0.0, 0.0], "HSE06": [17.9, 5.6, 7.2, 0.0, 0.0, 0.0], "PBEsol": [16.6, 5.4, 7.0, 0.0, 0.0, 0.0]}, "relaxation_volume_Å3": {"r²SCAN": 7.3, "HSE06": 7.2, "PBEsol": 7.3}, "relaxation_volume_with_the_Fermi_level_at_the_conduction_band_Å3": {"r²SCAN": 6.7, "HSE06": 6.9, "PBEsol": 6.1}}, "saddle": {"charge": 1, "net_spin_μB": 0, "structure_in_r²SCAN": {"point_group_within_0.1_Å": "2/m", "in_words": "One Na lies between the sites, with 2 O at 2.03 Å, 4 O at 2.23 Å and 4 Ti at 2.62 Å.", "nearest_atoms_Å": ["Na 0.00 0.00 0.00", "O 0.00 -1.10 1.71", "O 0.00 1.10 -1.71", "O 1.87 -0.92 -0.78", "O 1.87 0.92 0.78", "O -1.87 0.92 0.78", "O -1.87 -0.92 -0.78", "Ti 2.05 -1.00 1.29", "Ti 2.04 1.00 -1.29", "Ti -2.04 -1.00 1.29", "Ti -2.05 1.00 -1.29"]}, "Bader_charges_and_volumes_in_r²SCAN": "Na +0.84 e and 6.2 Å³", "elastic_dipole_eV": {"r²SCAN": [21.0, 4.4, 12.1, -0.9, 0.0, 0.0], "HSE06": [21.9, 4.8, 12.4, -1.0, 0.0, 0.0], "PBEsol": [20.4, 4.3, 11.8, -0.8, 0.0, 0.0]}, "relaxation_volume_Å3": {"r²SCAN": 10.4, "HSE06": 10.2, "PBEsol": 10.6}, "relaxation_volume_with_the_Fermi_level_at_the_conduction_band_Å3": {"r²SCAN": 9.9, "HSE06": 10.0, "PBEsol": 9.4}}, "hop": {"largest_moves_between_its_ends": "Na by (0.0, -1.9, -1.2) Å", "barrier_eV": {"r²SCAN": 0.52, "HSE06": 0.52, "PBEsol": 0.53}, "migration_dipole_eV": {"r²SCAN": [9.5, -7.1, 5.0, -0.9, 0.0, 0.0], "HSE06": [10.1, -7.0, 5.2, -1.0, 0.0, 0.0], "PBEsol": [9.3, -6.7, 4.8, -0.8, 0.0, 0.0]}, "migration_volume_Å3": {"r²SCAN": 3.1, "HSE06": 3.0, "PBEsol": 3.3}, "slopes_of_the_barrier": {"meV_per_%_of_biaxial_strain": {"(0 0 1)": {"r²SCAN": 48, "HSE06": 42, "PBEsol": 48}}, "meV_per_%_of_strain_under_uniaxial_stress": {"[1 0 0]": {"r²SCAN": -79, "HSE06": -86, "PBEsol": -74}, "[0 1 0]": {"r²SCAN": 118, "HSE06": 120, "PBEsol": 114}}}, "classical_rates_with_an_assumed_prefactor_of_1e13_per_s": {"at_400_°C": {"log10_of_hops_per_s": {"r²SCAN": 9.1, "HSE06": 9.1, "PBEsol": 9.0}, "factor_at_1_GPa_of_pressure": {"r²SCAN": 0.71, "HSE06": 0.72, "PBEsol": 0.7}, "range_of_the_methods_in_decades": 0.1}}}, "agreement_of_the_methods": "Each of the defect's volumes and slopes has 3 methods. Of the 8 that aren't close to zero, they agree on every sign, and their range is a median 8% of the largest size.", "series_in_r²SCAN": {"hydrostatic_pressure": {"volume_change_%": [-1.5, 0.0, 1.5], "pressure_GPa": [2.9, 0.0, -2.78], "lowest_form": {"mean_distance_from_Na_to_its_5_nearest_O_Å": [2.113, 2.123, 2.134]}, "saddle": {"mean_distance_from_Na_to_its_6_nearest_O_Å": [2.15, 2.162, 2.173]}, "barrier_eV": [0.58, 0.524, 0.469]}, "biaxial_strain_on_(0 0 1)": {"strain_%": [-2.0, -1.0, 0.0, 1.0, 2.0], "stress_GPa": [-5.89, -2.97, 0.0, 3.04, 6.17], "volume_change_per_unit_strain": 0.54, "lowest_form": {"mean_distance_from_Na_to_its_5_nearest_O_Å": [2.135, 2.127, 2.123, 2.123, 2.128]}, "saddle": {"mean_distance_from_Na_to_its_6_nearest_O_Å": [2.152, 2.156, 2.162, 2.169, 2.178]}, "barrier_eV": [0.461, 0.483, 0.524, 0.579, 0.642]}, "uniaxial_stress_along_[1 0 0]_unless_another_is_named": {"strain_%": [-1.0, 0.0, 1.0], "stress_GPa": [-2.46, 0.0, 2.42], "volume_change_per_unit_strain": 0.22, "lowest_form": {"direction": ["[0 1 0]", null, "[1 0 0]"], "mean_distance_from_Na_to_its_5_nearest_O_Å": [2.126, 2.123, 2.123]}, "saddle": {"direction": ["[0 1 0]", null, "[1 0 0]"], "mean_distance_from_Na_to_its_6_nearest_O_Å": [2.163, 2.162, 2.169]}, "barrier_eV": [0.481, 0.524, 0.518]}}, "run_times": ["r²SCAN relaxation and search for lower states of the perfect supercell, in the DFT code (162 atoms): 199 s on 8 vCPUs (AMD EPYC).", "r²SCAN relaxation and search for lower states, in the DFT code (163 atoms): 296 s on 8 vCPUs (Intel Xeon).", "r²SCAN relaxations and searches for lower states under strain of the perfect supercell, in the DFT code, 4 runs (162 atoms): 384 to 749 s each on 8 vCPUs (AMD EPYC).", "r²SCAN relaxations and searches for lower states under strain, in the DFT code (163 atoms): 2,161 s on 8 vCPUs (Intel Xeon).", "r²SCAN saddle search and search for lower states, in the DFT code (163 atoms): 1,243 s on 8 vCPUs (Intel Xeon).", "r²SCAN saddle searches and searches for lower states under strain, in the DFT code (163 atoms): 1,585 s on 8 vCPUs (AMD EPYC).", "HSE06 relaxation and search for lower states of the perfect supercell, in the DFT code (162 atoms): 39 s on one H200.", "HSE06 relaxation and search for lower states, in the DFT code (163 atoms): 32 s on one H200.", "HSE06 saddle search and search for lower states, in the DFT code (163 atoms): 32 s on one H200.", "PBEsol relaxation and search for lower states of the perfect supercell, in the DFT code (162 atoms): 100 s on 8 vCPUs (AMD EPYC).", "PBEsol relaxation and search for lower states, in the DFT code (163 atoms): 117 s on 8 vCPUs (AMD EPYC).", "PBEsol saddle search and search for lower states, in the DFT code (163 atoms): 103 s on 8 vCPUs (Intel Xeon)."]}